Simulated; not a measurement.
{"formula": "LiH2PO3", "space_group": "Pna2_1", "property": "infrared spectrum", "method": {"name": "r²SCAN, from the harmonic vibrations at Γ and the Born charges", "program": "dft", "known_error": "In our tests of r²SCAN on 200 measured infrared and Raman lines of 41 crystals, half of the frequencies were within 1.6% and nine in ten within 7%, soft ones worst, but no intensity was compared with a measurement."}, "notes": ["By symmetry, the optical modes are 21A2, seen in Raman spectra alone; and 20A1 + 20B1 + 20B2, seen in both Raman and infrared spectra.", "Only a few kinds of bond are examined in naming a mode's motion, so it may also stretch others.", "The lines are at their harmonic, transverse frequencies. Stability away from Γ wasn't calculated. Intensities are areas, averaged over directions and for a mole of the formula as it's written. A relative one has the largest as 100, and is null where symmetry forbids the line. Brackets give the direction of the field that is absorbed. Only the main shares of the kinetic energy are given.", "The remaining notes are on the crystal's structure and ground state.", "The gap in r²SCAN is typically 20 to 30% too narrow, by our tests."], "caution": "Some of these results are doubtful; see the notes after them.", "structure": {"cell": {"a": 11.033, "b": 5.048, "c": 5.154}, "sites": [["Li", "4a", 0.0796, 0.0141, 0], ["H", "4a", 0.1282, 0.5762, 0.396], ["H", "4a", 0.1599, 0.5013, 0.8632], ["P", "4a", 0.1537, 0.32, 0.4836], ["O", "4a", 0.0693, 0.1218, 0.3614], ["O", "4a", 0.1229, 0.3337, 0.7852], ["O", "4a", 0.2124, 0.771, 0.9414]], "relaxed_in": "r²SCAN", "starting_structure": "a calculated one from the Materials Project"}, "values": {"infrared_active_lines": 60, "strongest_line_cm-1": 2646, "its_intensity_km_per_mol": 1918, "total_intensity_km_per_mol": 6206, "highest_polar_longitudinal_frequency_cm-1": 2757, "lines": [{"frequency_cm-1": 74, "symmetry": "B2 (∥ b)", "relative_intensity": 0, "raman_active": true, "kinetic_energy": "O 57%, P 37%", "motion": "shifts H₂PO₃ groups"}, {"frequency_cm-1": 77, "symmetry": "A1 (∥ c)", "relative_intensity": 0, "raman_active": true, "kinetic_energy": "O 59%, P 35%", "motion": "shifts H₂PO₃ groups"}, {"frequency_cm-1": 77, "symmetry": "A2", "relative_intensity": null, "raman_active": true, "kinetic_energy": "O 72%, P 18%"}, {"frequency_cm-1": 80, "symmetry": "A2", "relative_intensity": null, "raman_active": true, "kinetic_energy": "O 78%, P 16%", "motion": "turns H₂PO₃ groups"}, {"frequency_cm-1": 90, "symmetry": "B1 (∥ a)", "relative_intensity": 0, "raman_active": true, "kinetic_energy": "O 78%", "motion": "turns H₂PO₃ groups"}, {"frequency_cm-1": 104, "symmetry": "B1 (∥ a)", "relative_intensity": 0, "raman_active": true, "kinetic_energy": "O 79%, P 18%", "motion": "turns H₂PO₃ groups"}, {"frequency_cm-1": 127, "symmetry": "A1 (∥ c)", "relative_intensity": 0, "raman_active": true, "kinetic_energy": "O 90%", "motion": "turns H₂PO₃ groups"}, {"frequency_cm-1": 129, "symmetry": "A2", "relative_intensity": null, "raman_active": true, "kinetic_energy": "O 63%, P 27%", "motion": "shifts H₂PO₃ groups"}, {"frequency_cm-1": 137, "symmetry": "B1 (∥ a)", "relative_intensity": 0, "raman_active": true, "kinetic_energy": "O 59%, P 33%", "motion": "shifts H₂PO₃ groups"}, {"frequency_cm-1": 139, "symmetry": "A1 (∥ c)", "relative_intensity": 0, "raman_active": true, "kinetic_energy": "O 55%, P 33%", "motion": "shifts H₂PO₃ groups"}, {"frequency_cm-1": 142, "symmetry": "B2 (∥ b)", "relative_intensity": 0, "raman_active": true, "kinetic_energy": "O 75%, P 21%", "motion": "shifts H₂PO₃ groups"}, {"frequency_cm-1": 146, "symmetry": "A2", "relative_intensity": null, "raman_active": true, "kinetic_energy": "O 72%, P 21%", "motion": "turns H₂PO₃ groups"}, {"frequency_cm-1": 157, "symmetry": "A1 (∥ c)", "relative_intensity": 0, "raman_active": true, "kinetic_energy": "O 89%", "motion": "turns H₂PO₃ groups"}, {"frequency_cm-1": 171, "symmetry": "B2 (∥ b)", "relative_intensity": 0, "raman_active": true, "kinetic_energy": "O 90%", "motion": "turns H₂PO₃ groups"}, {"frequency_cm-1": 173, "symmetry": "A2", "relative_intensity": null, "raman_active": true, "kinetic_energy": "O 65%, P 24%"}, {"frequency_cm-1": 179, "symmetry": "B1 (∥ a)", "relative_intensity": 0, "raman_active": true, "kinetic_energy": "O 73%, P 19%", "motion": "turns H₂PO₃ groups"}, {"frequency_cm-1": 179, "symmetry": "B2 (∥ b)", "relative_intensity": 0, "raman_active": true, "kinetic_energy": "O 76%, P 16%", "motion": "turns H₂PO₃ groups"}, {"frequency_cm-1": 273, "symmetry": "B1 (∥ a)", "relative_intensity": 0, "raman_active": true, "kinetic_energy": "O 75%"}, {"frequency_cm-1": 275, "symmetry": "A2", "relative_intensity": null, "raman_active": true, "kinetic_energy": "O 68%, P 28%", "motion": "shifts H₂PO₃ groups"}, {"frequency_cm-1": 294, "symmetry": "A1 (∥ c)", "relative_intensity": 0, "raman_active": true, "kinetic_energy": "O 71%, Li 20%", "motion": "turns H₂PO₃ groups"}, {"frequency_cm-1": 311, "symmetry": "B2 (∥ b)", "relative_intensity": 5, "raman_active": true, "kinetic_energy": "O 81%", "motion": "turns H₂PO₃ groups"}, {"frequency_cm-1": 335, "symmetry": "A2", "relative_intensity": null, "raman_active": true, "kinetic_energy": "Li 74%, O 21%"}, {"frequency_cm-1": 350, "symmetry": "A1 (∥ c)", "relative_intensity": 5, "raman_active": true, "kinetic_energy": "Li 61%, O 29%"}, {"frequency_cm-1": 382, "symmetry": "B1 (∥ a)", "relative_intensity": 0, "raman_active": true, "kinetic_energy": "Li 72%, O 24%"}, {"frequency_cm-1": 383, "symmetry": "B2 (∥ b)", "relative_intensity": 0, "raman_active": true, "kinetic_energy": "Li 60%, O 32%"}, {"frequency_cm-1": 387, "symmetry": "A1 (∥ c)", "relative_intensity": 0, "raman_active": true, "kinetic_energy": "Li 65%, O 27%"}, {"frequency_cm-1": 403, "symmetry": "B2 (∥ b)", "relative_intensity": 2, "raman_active": true, "kinetic_energy": "Li 67%, O 24%"}, {"frequency_cm-1": 424, "symmetry": "A2", "relative_intensity": null, "raman_active": true, "kinetic_energy": "Li 62%, O 34%"}, {"frequency_cm-1": 427, "symmetry": "B2 (∥ b)", "relative_intensity": 3, "raman_active": true, "kinetic_energy": "O 67%, Li 18%", "motion": "bends H₂PO₃ groups"}, {"frequency_cm-1": 429, "symmetry": "A1 (∥ c)", "relative_intensity": 0, "raman_active": true, "kinetic_energy": "O 66%, Li 16%, P 16%", "motion": "bends H₂PO₃ groups"}, {"frequency_cm-1": 430, "symmetry": "B1 (∥ a)", "relative_intensity": 0, "raman_active": true, "kinetic_energy": "O 55%, Li 38%"}, {"frequency_cm-1": 446, "symmetry": "A2", "relative_intensity": null, "raman_active": true, "kinetic_energy": "Li 65%, O 29%"}, {"frequency_cm-1": 454, "symmetry": "B1 (∥ a)", "relative_intensity": 7, "raman_active": true, "kinetic_energy": "Li 77%, O 19%"}, {"frequency_cm-1": 460, "symmetry": "A2", "relative_intensity": null, "raman_active": true, "kinetic_energy": "O 47%, Li 39%"}, {"frequency_cm-1": 470, "symmetry": "B2 (∥ b)", "relative_intensity": 3, "raman_active": true, "kinetic_energy": "Li 71%, O 20%"}, {"frequency_cm-1": 477, "symmetry": "B1 (∥ a)", "relative_intensity": 2, "raman_active": true, "kinetic_energy": "O 44%, Li 40%", "motion": "bends H₂PO₃ groups"}, {"frequency_cm-1": 478, "symmetry": "A1 (∥ c)", "relative_intensity": 0, "raman_active": true, "kinetic_energy": "Li 80%"}, {"frequency_cm-1": 501, "symmetry": "A1 (∥ c)", "relative_intensity": 12, "raman_active": true, "kinetic_energy": "O 64%, Li 26%", "motion": "bends H₂PO₃ groups"}, {"frequency_cm-1": 521, "symmetry": "A2", "relative_intensity": null, "raman_active": true, "kinetic_energy": "O 63%, Li 28%", "motion": "bends H₂PO₃ groups"}, {"frequency_cm-1": 526, "symmetry": "B2 (∥ b)", "relative_intensity": 2, "raman_active": true, "kinetic_energy": "O 56%, P 25%, Li 16%", "motion": "bends H₂PO₃ groups"}, {"frequency_cm-1": 526, "symmetry": "B1 (∥ a)", "relative_intensity": 4, "raman_active": true, "kinetic_energy": "O 57%, Li 35%", "motion": "bends H₂PO₃ groups"}, {"frequency_cm-1": 546, "symmetry": "A1 (∥ c)", "relative_intensity": 0, "raman_active": true, "kinetic_energy": "O 52%, P 36%", "motion": "bends H₂PO₃ groups"}, {"frequency_cm-1": 555, "symmetry": "B1 (∥ a)", "relative_intensity": 2, "raman_active": true, "kinetic_energy": "O 56%, P 37%", "motion": "bends H₂PO₃ groups"}, {"frequency_cm-1": 565, "symmetry": "A2", "relative_intensity": null, "raman_active": true, "kinetic_energy": "O 60%, P 34%", "motion": "bends H₂PO₃ groups"}, {"frequency_cm-1": 576, "symmetry": "B2 (∥ b)", "relative_intensity": 4, "raman_active": true, "kinetic_energy": "Li 39%, O 39%, P 19%", "motion": "bends H₂PO₃ groups"}, {"frequency_cm-1": 881, "symmetry": "A2", "relative_intensity": null, "raman_active": true, "kinetic_energy": "O 69%, P 24%", "motion": "stretches P–O"}, {"frequency_cm-1": 885, "symmetry": "A1 (∥ c)", "relative_intensity": 13, "raman_active": true, "kinetic_energy": "O 70%, P 27%", "motion": "stretches P–O"}, {"frequency_cm-1": 894, "symmetry": "B1 (∥ a)", "relative_intensity": 0, "raman_active": true, "kinetic_energy": "O 70%, P 24%", "motion": "stretches P–O"}, {"frequency_cm-1": 894, "symmetry": "B2 (∥ b)", "relative_intensity": 0, "raman_active": true, "kinetic_energy": "O 69%, P 27%", "motion": "stretches P–O"}, {"frequency_cm-1": 943, "symmetry": "A1 (∥ c)", "relative_intensity": 0, "raman_active": true, "kinetic_energy": "H 94%", "motion": "bends H₂PO₃ groups"}, {"frequency_cm-1": 945, "symmetry": "B2 (∥ b)", "relative_intensity": 4, "raman_active": true, "kinetic_energy": "H 92%", "motion": "bends H₂PO₃ groups"}, {"frequency_cm-1": 953, "symmetry": "A2", "relative_intensity": null, "raman_active": true, "kinetic_energy": "H 89%", "motion": "bends H₂PO₃ groups"}, {"frequency_cm-1": 955, "symmetry": "B1 (∥ a)", "relative_intensity": 2, "raman_active": true, "kinetic_energy": "H 92%", "motion": "bends H₂PO₃ groups"}, {"frequency_cm-1": 1016, "symmetry": "A2", "relative_intensity": null, "raman_active": true, "kinetic_energy": "H 90%", "motion": "bends H₂PO₃ groups"}, {"frequency_cm-1": 1017, "symmetry": "B1 (∥ a)", "relative_intensity": 0, "raman_active": true, "kinetic_energy": "H 89%", "motion": "bends H₂PO₃ groups"}, {"frequency_cm-1": 1019, "symmetry": "B2 (∥ b)", "relative_intensity": 8, "raman_active": true, "kinetic_energy": "H 63%, P 19%, O 18%", "motion": "bends H₂PO₃ groups"}, {"frequency_cm-1": 1019, "symmetry": "A1 (∥ c)", "relative_intensity": 0, "raman_active": true, "kinetic_energy": "H 85%", "motion": "bends H₂PO₃ groups"}, {"frequency_cm-1": 1024, "symmetry": "A1 (∥ c)", "relative_intensity": 8, "raman_active": true, "kinetic_energy": "H 60%, O 20%, P 19%", "motion": "bends H₂PO₃ groups"}, {"frequency_cm-1": 1028, "symmetry": "B2 (∥ b)", "relative_intensity": 0, "raman_active": true, "kinetic_energy": "H 79%, O 16%", "motion": "bends H₂PO₃ groups"}, {"frequency_cm-1": 1046, "symmetry": "B1 (∥ a)", "relative_intensity": 0, "raman_active": true, "kinetic_energy": "H 89%", "motion": "bends H₂PO₃ groups"}, {"frequency_cm-1": 1047, "symmetry": "A2", "relative_intensity": null, "raman_active": true, "kinetic_energy": "H 88%", "motion": "bends H₂PO₃ groups"}, {"frequency_cm-1": 1051, "symmetry": "B2 (∥ b)", "relative_intensity": 4, "raman_active": true, "kinetic_energy": "O 49%, H 43%"}, {"frequency_cm-1": 1052, "symmetry": "A1 (∥ c)", "relative_intensity": 3, "raman_active": true, "kinetic_energy": "O 51%, H 39%", "motion": "stretches P–O symmetrically"}, {"frequency_cm-1": 1092, "symmetry": "B1 (∥ a)", "relative_intensity": 2, "raman_active": true, "kinetic_energy": "O 66%, P 29%", "motion": "stretches P–O symmetrically"}, {"frequency_cm-1": 1093, "symmetry": "A2", "relative_intensity": null, "raman_active": true, "kinetic_energy": "O 68%, P 29%", "motion": "stretches P–O symmetrically"}, {"frequency_cm-1": 1163, "symmetry": "B1 (∥ a)", "relative_intensity": 34, "raman_active": true, "kinetic_energy": "O 55%, P 44%", "motion": "stretches P–O antisymmetrically"}, {"frequency_cm-1": 1163, "symmetry": "A1 (∥ c)", "relative_intensity": 4, "raman_active": true, "kinetic_energy": "O 57%, P 38%", "motion": "stretches P–O antisymmetrically"}, {"frequency_cm-1": 1175, "symmetry": "B2 (∥ b)", "relative_intensity": 1, "raman_active": true, "kinetic_energy": "O 56%, P 37%", "motion": "stretches P–O antisymmetrically"}, {"frequency_cm-1": 1246, "symmetry": "A2", "relative_intensity": null, "raman_active": true, "kinetic_energy": "O 49%, P 36%", "motion": "stretches P–O antisymmetrically"}, {"frequency_cm-1": 1323, "symmetry": "B1 (∥ a)", "relative_intensity": 3, "raman_active": true, "kinetic_energy": "H 91%", "motion": "bends H₂PO₃ groups"}, {"frequency_cm-1": 1333, "symmetry": "A1 (∥ c)", "relative_intensity": 3, "raman_active": true, "kinetic_energy": "H 87%", "motion": "bends H₂PO₃ groups"}, {"frequency_cm-1": 1333, "symmetry": "A2", "relative_intensity": null, "raman_active": true, "kinetic_energy": "H 82%", "motion": "bends H₂PO₃ groups"}, {"frequency_cm-1": 1336, "symmetry": "B2 (∥ b)", "relative_intensity": 3, "raman_active": true, "kinetic_energy": "H 86%", "motion": "bends H₂PO₃ groups"}, {"frequency_cm-1": 2503, "symmetry": "B1 (∥ a)", "relative_intensity": 1, "raman_active": true, "kinetic_energy": "H 97%", "motion": "stretches P–H"}, {"frequency_cm-1": 2504, "symmetry": "B2 (∥ b)", "relative_intensity": 3, "raman_active": true, "kinetic_energy": "H 97%", "motion": "stretches P–H"}, {"frequency_cm-1": 2505, "symmetry": "A1 (∥ c)", "relative_intensity": 0, "raman_active": true, "kinetic_energy": "H 97%", "motion": "stretches P–H"}, {"frequency_cm-1": 2505, "symmetry": "A2", "relative_intensity": null, "raman_active": true, "kinetic_energy": "H 97%", "motion": "stretches P–H"}, {"frequency_cm-1": 2642, "symmetry": "A1 (∥ c)", "relative_intensity": 40, "raman_active": true, "kinetic_energy": "H 92%", "motion": "stretches O–H"}, {"frequency_cm-1": 2646, "symmetry": "B2 (∥ b)", "relative_intensity": 100, "raman_active": true, "kinetic_energy": "H 92%", "motion": "stretches O–H"}, {"frequency_cm-1": 2704, "symmetry": "B1 (∥ a)", "relative_intensity": 29, "raman_active": true, "kinetic_energy": "H 93%", "motion": "stretches O–H"}, {"frequency_cm-1": 2733, "symmetry": "A2", "relative_intensity": null, "raman_active": true, "kinetic_energy": "H 93%", "motion": "stretches O–H"}]}, "ground_state": {"method": "r²SCAN", "program": "dft", "energy_above_hull_meV_per_atom": 2, "magnetic_order": "none"}, "notes_on_the_results": {"notes": ["The Born charges, as means over directions and each element's atoms, are 1.08 for Li, 0.33 for H, 2.66 for P and −1.46 for O. A line's dipole needn't follow from the mean Born charges, since their principal values run from −0.22 to 1.86 for H, from 1.93 to 3.13 for P and from −2.29 to −0.84 for O.", "A proton lies in a short hydrogen bond, which harmonic vibrations describe poorly."]}, "run_times": {"this_property": ["r²SCAN DFPT Γ-point phonons, permittivity and Born charges with their ground state (28 atoms, 32 k-points, further k-points of its own for the field's response): 38 s on 16 vCPUs (AMD EPYC)."]}}